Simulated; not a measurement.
{"formula": "GeS", "space_group": "P4/m", "property": "band gap under pressure", "method": {"name": "r²SCAN+rVV10, from cells of slightly less and more volume with the shape and atoms relaxed, at 0 K", "program": "dft", "known_error": "In our tests of r²SCAN on nine mostly stiff crystals without moments, the gap's dE/d ln V was on average 1.0 eV from the measured one and its dE/dP 7 meV per GPa, though a soft crystal's error per GPa can be many times that."}, "notes": ["Its molecules, chains or layers are only weakly bound to one another, so the modulus, and any slope per GPa, is rough.", "The remaining notes are on the crystal's structure and ground state.", "The gap in r²SCAN+rVV10 is typically 20 to 30% too narrow, by our tests."], "values": {"gap_slope_with_pressure_meV_per_GPa": -289, "gap_slope_with_log_volume_eV": 3.94, "least_direct_gap_slope_with_log_volume_eV": 1.83, "hydrostatic_bulk_modulus_GPa": 13.6}, "measured": ["Measured on GeS (alpha-SnS type, Pnma): bulk modulus 40.7 GPa."], "structure": {"cell": {"a": 10.759, "c": 3.466}, "sites": [["Ge", "4j", 0.0785, 0.1887, 0], ["Ge", "4k", 0.2095, 0.5946, 0.5], ["S", "4j", 0.2827, 0.2963, 0], ["S", "4k", 0.0051, 0.3184, 0.5]], "relaxed_in": "r²SCAN+rVV10", "starting_structure": "a calculated one from the Alexandria database"}, "ground_state": {"method": "r²SCAN+rVV10", "program": "dft", "energy_above_hull_meV_per_atom": 105, "band_gap_eV": 1.14, "magnetic_order": "none"}, "notes_on_the_results": {"notes": ["With 2% less and more volume (steps of 0.02 in ln V), and the shape and atoms relaxed, the pressure changes by +0.30 and −0.25 GPa, which is a bulk modulus of 13.6 GPa. Each 1% of volume changes a by 0.48% and c by 0.03%.", "The r²SCAN+rVV10 gap changes by −82 meV when squeezed and by +76 meV when stretched, so dE/d ln V is 3.94 eV and dE/dP is −289.0 meV per GPa.", "The least direct gap changes by −36 meV when squeezed and by +37 meV when stretched, so its dE/d ln V is 1.83 eV and its dE/dP is −133.9 meV per GPa.", "The remaining notes are on the crystal's structure and ground state.", "Another structure of this formula, a measured one (COD 2107064) in space group Pnma, whose strongest bonds, judged by their lengths, form layers, lies 85 meV per atom below the crystal."]}, "run_times": {"this_property": ["r²SCAN+rVV10 relaxation in a fixed cell, 5 runs (16 atoms, 108 k-points): from 11 s (3 steps) to 15 s (5 steps) on 16 vCPUs, summing to 65 s.", "r²SCAN+rVV10 single point with band energies, 3 runs (16 atoms, 32 k-points, bands at 57 k-points): 10 to 12 s each on 16 vCPUs, summing to 33 s.", "Together these used 26 vCPU-minutes."]}}